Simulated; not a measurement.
{"formula": "Mg2Mn3O7", "space_group": "P-1", "property": "orbital make-up of the electronic states", "method": {"name": "r²SCAN+U (U = 1.7 eV on Mn), with Löwdin's projections of the states", "program": "our DFT code", "known_error": "In our tests on eleven compounds of Cr to Ni, VASP's U, which acts on other orbitals than our DFT code's, gave the d states 1 to 9 points more of the valence edge, in one made the lowest empty state another band's, and moved the d states' centre up by up to 0.4 eV and the anion's p down by up to 0.6 in the five where those were compared, while another choice of orbitals often changes a share by 10 to 60% of itself."}, "notes": ["Our DFT code projects the states on free atoms' orbitals, made orthogonal by Löwdin's method, and our own script averages over energy, so counts and shares are approximate.", "A shell's centre is the mean energy of the middle 80% of its filled states, over all its element's atoms, and its marks are the means around their 10% and 90% points. Its count includes its share of the bonds, so a formally empty shell has one too.", "What a shell has below the lowest energy that is counted, as in the 2s bands of N, O and F, is left out, so its count can be short.", "Energies are from the valence-band top, and states are counted down to −12 eV. A shell may have gaps between its marks, so its centre is a mean and needn't be a level. Weight in a distant band can pull a mark far out, and the centre too.", "The U lowers the filled states of the shell that it acts on and raises the empty ones, so these figures depend on its size.", "The shares of the highest filled and the lowest empty state are means over any states that are degenerate with them. Those within 0.3 eV can differ, since a flatter band nearby can outweigh that state.", "The rest of the states lies in shells that aren't named, such as most elements' outer s, or in no orbital, as between the atoms. Most metals' empty p shells aren't projected on, so their neighbours' counts and shares take in part of that weight.", "The remaining notes are on the crystal's structure and ground state.", "In our tests on oxides, the gap in r²SCAN with a U missed measured ones by 0.5 eV on average, and was about as often too wide as too narrow.", "r²SCAN+U can choose the wrong magnetic order, or give one to a crystal that really has none."], "caution": "The crystal's structure or ground state is in some doubt; see the notes after the results.", "structure": {"cell": {"a": 6.024, "b": 6.471, "c": 7.727, "alpha": 114.34, "beta": 98.19, "gamma": 104.45}, "sites": [["Mg", "2i", 0.1606, 0.1617, 0.4363], ["Mg", "2i", 0.3215, 0.1939, 0.0334], ["Mn", "2i", 0.0792, 0.5831, 0.7264], ["Mn", "2i", 0.2238, 0.7142, 0.1433], ["Mn", "2i", 0.3588, 0.86, 0.5786], ["O", "2i", 0.0837, 0.7969, 0.3769], ["O", "2i", 0.0994, 0.3754, 0.0888], ["O", "2i", 0.168, 0.9243, 0.7561], ["O", "2i", 0.2299, 0.5241, 0.5181], ["O", "2i", 0.3498, 0.6372, 0.9328], ["O", "2i", 0.352, 0.0658, 0.2319], ["O", "2i", 0.463, 0.1818, 0.6137]], "relaxed_in": "r²SCAN+U (U = 1.7 eV on Mn)", "starting_structure": "a calculated one from the Materials Project"}, "values": {"filled_shells": {"Mn 3d": {"electrons_per_atom": 4.9, "centre_eV": -4.34, "lower_mark_eV": -6.6, "upper_mark_eV": -1.6}, "O 2p": {"electrons_per_atom": 5.2, "centre_eV": -3.96, "lower_mark_eV": -6.2, "upper_mark_eV": -1.9}}, "shares_within_0.3_eV_of_the_valence_band_top_percent": {"Mn 3d": 48, "O 2p": 48, "the rest": 4}, "shares_within_0.3_eV_of_the_conduction_band_bottom_percent": {"Mn 3d": 57, "O 2p": 35, "the rest": 8}, "shares_of_the_highest_filled_state_percent": {"O 2p": 51, "Mn 3d": 46, "the rest": 3}, "shares_of_the_lowest_empty_state_percent": {"Mn 3d": 57, "O 2p": 28, "the rest": 14}}, "ground_state": {"method": "r²SCAN+U", "program": "our DFT code", "energy_above_hull_meV_per_atom": 51, "magnetic_order": "antiferromagnetic"}, "notes_on_the_results": {"notes": ["The remaining notes are on the crystal's structure and ground state.", "The electrons with a U may settle in several states, and this is the lowest that a search found in this cell."]}, "run_times": {"this_property": ["Our DFT code, r²SCAN+U single point with density of states (48 atoms, 75 k-points, 360-point k-mesh for the density of states, spin-polarised): 8.8 min on 16 vCPUs (AMD EPYC)."]}}